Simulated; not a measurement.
{"subject": "A step of wet etching: the Si–Si bond of Si(SiH₃)₂(OH)–SiH₃, attacked in water by H₃PO₄, with 3 further water molecules", "context": "The cluster is a free molecule that stands for one site of silicon, with no lattice to hold it. The etchant is met in hot phosphoric acid. Clusters and etchants are crossed systematically, so this needn't be a workable etch, and one step's rate isn't a film's etch rate.", "cluster_smiles": "O[Si:1]([SiH3])([SiH3])[SiH3:2]", "etchant_smiles": "[OH:3]P(O)(O)=O", "numbered_atoms": "1 is the centre, 2 leaves it, and 3 or an atom like it attacks. Protons on N, O, S and halogens are free to move, so the names are of the starting forms.", "total_charge": 0, "method": {"search": "A learned potential (OrbMol-v2), with a correction for the solvent that we fitted to DFT, searched at random for the complexes, intermediates and saddles, with protons passing directly or by way of the other molecules. It kept only paths on which the named etchant breaks the named bond, though a water may bind the centre too, and which leave the cluster's other bonds whole. So an attack by another of the molecules, on another bond or on a capping group may be faster. Most of that search ran on a quicker network that we taught to copy the potential, which then refined the lowest. All structures are closed shells, so no path by way of radicals, or of the solid's own electrons and holes, was searched.", "structures_and_vibrations": "B3LYP-D4 in PySCF, in a C-PCM continuum of water with SMD's radii (but at least 2 Å for metals), then converged the lowest candidates, followed each saddle downhill to both its ends by relaxations in short steps, and gave the vibrations, by differences of its forces. Its basis is def2-SVP on H to F, and def2-TZVP on heavier atoms without the main groups' f functions, with diffuse functions on N, chalcogens and halogens. Every structure, vibration and energy here is from DFT or beyond. ", "energies": "Final energies are single points by PySCF, in the def2-TZVPD basis with density fitting, in SMD's continuum of water at 25 °C, with SMD18's radii for Br and I and at least 2 Å for each metal. Elements past Kr have def2's scalar-relativistic core potentials, and there is no other relativity, no spin–orbit coupling and no counterpoise correction. The second continuum is C-PCM, with 1.2 times the van der Waals radii (1.32 Å for H, and at least 2.4 Å for metals) and no surface tensions. The values in a vacuum are on the same structures. There most ions with two or more negative charges don't bind their last electrons, which only the basis holds in. CCSD(T) is a composite estimate of its basis limit in a vacuum, with ωB97M-V's solvation energy added: Hartree–Fock in quadruple zeta, MP2's correlation extrapolated from triple and quadruple zeta (both by PySCF), and Psi4's DLPNO-CCSD(T) less its local MP2 in triple zeta, with its normal cut-offs, but for a tight one on pairs and looser ones on triples. The bases are jun-cc-pV(n+d)Z for H, B to F and Al to Cl, cc-pwCVnZ for the d block, and aug-cc-pwCVnZ less its highest diffuse shell for the heavier p block, with core potentials from Cu on. The d block's outer cores and the heavier p block's d shells are correlated, and other cores are frozen. On 14 small reactions of ours, the local approximation was 0.014 eV (0.6% of their mean size) from canonical CCSD(T) on average, and at most 0.04 eV (3%), and bound every complex a little too weakly.", "charges_and_bond_orders": "Charges, Wiberg's bond orders (both in intrinsic atomic orbitals) and frontier levels are ωB97M-V's in SMD. Atoms are numbered by their lines in that point's own structure, and angles are in degrees.", "free_energies": "A free energy adds to each method's energy the zero-point and thermal terms of a rigid rotor and harmonic oscillator, with Grimme's free-rotor entropy for soft modes, at 1 mol/L. Each state is the lowest arrangement that was found for it, with no symmetry number or entropy of conformers, so values are for one bond. Changes of conformer and of hydrogen bonds, the moves of protons away from an intermediate's centre or within the reactants' and products' complexes, and a metal's uptake of water are all taken to be fast.", "barriers_and_rates": "The barrier is the largest rise in free energy along the path, from the separate reactants, their complex, or any intermediate that is reached before that rise's top. B3LYP-D4, with estimated thermal terms, judges which minima off the path are so reached. But where such a minimum seemed deep enough to raise the barrier, and its way in lay within about 30 kJ/mol of that top, ωB97M-V at 25 °C settles it for all methods. Every method's barrier is along the path that is lowest by ωB97M-V, which needn't be its own lowest. Rates are Eyring's, with no tunnelling or recrossing. The continuum is that of pure water at 25 °C at every temperature, which is a rough stand-in for a hot or concentrated bath, and its own entropy is counted in the energy. Bringing molecules together costs a gas's entropy here, so a barrier from the separate reactants probably grows too fast with temperature, by roughly 15 kJ/mol in 100 K, and these rates give no reliable activation energy."}, "known_errors": "These calculations missed their check against measurements, in every method. On 31 measured rates of molecules in water, ωB97M-V's barriers are 13 kJ/mol (17%) off on average, which is over a hundredfold in rate. It orders 49 of 53 clearly different pairs of molecules' rates rightly, but its differences are about as far off as the measured ones are large. Against 19 etch rates of Si, Ge and their compounds, each taken as one site's barrier, it's 27 kJ/mol (30%) off, and orders only 16 of 21 clear pairs rightly, so it doesn't predict selectivities. Its 22 activation energies are 30 kJ/mol (51%) too low on average. No molecule tested an oxidation, fluoride's attack on Si, or any bond of Si or Ge but Si–O, and nothing tested HfO₂, ZrO₂, a low-k film or any III–V compound but AlN. For Si–Si and Si–H bonds, ωB97M-V's barriers are 4 kJ/mol (5%) off on average against five etch rates of silicon, in baths with no oxidant. In our own tests, three new searches in place of the one, with an earlier and less thorough way of following them up, moved 102 barriers by 4 kJ/mol (6%) on average, 13 of them by over 10, and by at most 26. Converging and vibrating the structures again in a triple-zeta basis on every atom moved 21 smaller cases' barriers by 1.2 kJ/mol (1.4%) on average, and by at most 4. The forces leave out the grid's response. Adding it, on a finer grid, moved 34 structures' free energies by 0.3 kJ/mol on average (0.4% of a typical barrier), and by at most 3.", "separate_reactants": {"about": "The zero of every level is the cluster alone at 1 mol/L, and the etchant together with its waters at 1 mol/L, each in the continuum.", "cluster": {"centre": "Si2", "centre's_charge": 0.52, "centre's_neighbours": [{"atoms": "Si2–Si5", "group": "SiH₃, which leaves", "length_ang": 2.355, "bond_order": 0.95, "charge": 0.36}, {"atoms": "Si2–O1", "group": "OH", "length_ang": 1.682, "bond_order": 0.74, "charge": -0.9, "hydrogen_bonds_accepted": 0, "angle_from_the_leaving_atom": 111}, {"atoms": "Si2–Si3", "group": "SiH₃", "length_ang": 2.348, "bond_order": 0.97, "charge": 0.39, "angle_from_the_leaving_atom": 110}, {"atoms": "Si2–Si4", "group": "SiH₃", "length_ang": 2.355, "bond_order": 0.95, "charge": 0.36, "angle_from_the_leaving_atom": 109}], "highest_filled_eV": -9.275, "lowest_empty_eV": 0.667}, "etchant_with_its_waters": {"molecules": "H₃PO₄ + 3 H₂O", "highest_filled_eV": -11.023, "imaginary_modes_counted_as_real_per_cm": ["14i"]}}, "mechanism": "direct: no adduct of the new group was found to lie on the path", "lowest_path_found": [{"point": "the reactants' complex", "molecules": "Si₄H₁₀O + H₃PO₄ + 3 H₂O", "free_energy_at_25_C_kJ_per_mol": {"ωB97M-V": 22.0, "PBE0-D3(BJ)": 12.4, "r²SCAN-D4": 13.3, "LC-ωPBE-D3(BJ)": 19.1, "ωB97M-V in C-PCM": 16.1}, "energy_without_thermal_terms_by_ωB97M-V_kJ_per_mol": -41.1, "centre": "Si2", "centre's_charge": 0.5, "centre's_neighbours": [{"atoms": "Si2–Si5", "group": "SiH₃, which leaves", "length_ang": 2.349, "bond_order": 0.97, "charge": 0.38}, {"atoms": "Si2–O1", "group": "OH", "length_ang": 1.674, "bond_order": 0.74, "charge": -0.88, "hydrogen_bonds_accepted": 1, "angle_from_the_leaving_atom": 106}, {"atoms": "Si2–Si3", "group": "SiH₃", "length_ang": 2.355, "bond_order": 0.95, "charge": 0.36, "angle_from_the_leaving_atom": 110}, {"atoms": "Si2–Si4", "group": "SiH₃", "length_ang": 2.355, "bond_order": 0.95, "charge": 0.35, "angle_from_the_leaving_atom": 109}]}, {"point": "saddle 1", "what": "Between the two ends of its descents, Si2–O10 forms, Si2–Si5 breaks and H14 moves from O1 to Si5.", "unstable_mode_per_cm": "44i", "that_mode_mostly_changes": ["Si2–Si5", "Si5–H14"], "free_energy_at_25_C_kJ_per_mol": {"ωB97M-V": 121.2, "PBE0-D3(BJ)": 120.7, "r²SCAN-D4": 118.2, "LC-ωPBE-D3(BJ)": 135.1, "ωB97M-V in C-PCM": 127.6}, "energy_without_thermal_terms_by_ωB97M-V_kJ_per_mol": 52.9, "centre": "Si2", "centre's_charge": 1.0, "centre's_neighbours": [{"atoms": "Si2–Si5", "group": "SiH₃, which leaves", "length_ang": 3.689, "bond_order": 0.07, "charge": -0.26}, {"atoms": "Si2–O1", "group": "OH", "length_ang": 1.674, "bond_order": 0.7, "charge": -0.87, "hydrogen_bonds_accepted": 2, "angle_from_the_leaving_atom": 62}, {"atoms": "Si2–Si3", "group": "SiH₃", "length_ang": 2.354, "bond_order": 0.94, "charge": 0.34, "angle_from_the_leaving_atom": 83}, {"atoms": "Si2–Si4", "group": "SiH₃", "length_ang": 2.346, "bond_order": 0.94, "charge": 0.36, "angle_from_the_leaving_atom": 80}, {"atoms": "Si2–O10", "group": "O(P)", "length_ang": 1.698, "bond_order": 0.65, "charge": -0.95, "hydrogen_bonds_accepted": 0, "angle_from_the_leaving_atom": 163}], "other_changing_bonds": [{"atoms": "O1–H14", "length_ang": 1.024, "bond_order": 0.66}, {"atoms": "Si5–H14", "length_ang": 2.266, "bond_order": 0.18}]}, {"point": "the products' complex", "molecules": "Si₃H₉PO₅ + SiH₄ + 3 H₂O", "free_energy_at_25_C_kJ_per_mol": {"ωB97M-V": -75.7, "PBE0-D3(BJ)": -56.6, "r²SCAN-D4": -65.7, "LC-ωPBE-D3(BJ)": -67.8, "ωB97M-V in C-PCM": -73.4}, "energy_without_thermal_terms_by_ωB97M-V_kJ_per_mol": -131.3, "centre": "Si2", "centre's_charge": 1.04, "centre's_neighbours": [{"atoms": "Si2–Si5", "group": "SiH₄, which leaves", "length_ang": 4.215, "bond_order": 0, "charge": 0.57}, {"atoms": "Si2–O1", "group": "OH", "length_ang": 1.643, "bond_order": 0.8, "charge": -0.92, "hydrogen_bonds_accepted": 0}, {"atoms": "Si2–Si3", "group": "SiH₃", "length_ang": 2.345, "bond_order": 0.95, "charge": 0.37}, {"atoms": "Si2–Si4", "group": "SiH₃", "length_ang": 2.358, "bond_order": 0.93, "charge": 0.32}, {"atoms": "Si2–O8", "group": "O(P)", "length_ang": 1.692, "bond_order": 0.64, "charge": -0.96, "hydrogen_bonds_accepted": 0}], "imaginary_modes_counted_as_real_per_cm": ["30i"]}], "barrier": {"at_25_C_kJ_per_mol": {"ωB97M-V": 121.2, "PBE0-D3(BJ)": 120.7, "r²SCAN-D4": 118.2, "LC-ωPBE-D3(BJ)": 135.1, "ωB97M-V in C-PCM": 127.6}, "range_over_the_methods_kJ_per_mol": 16.9, "that_range_as_percent_of_ωB97M-V's_barrier": 14, "by_ωB97M-V_it_runs": "from the separate reactants to saddle 1", "its_parts_by_ωB97M-V_kJ_per_mol": {"energy_in_a_vacuum": 18.3, "the_continuum": 34.6, "zero_point_energy": 6.9, "thermal_enthalpy": -5.0, "minus_T_times_entropy": 66.4}, "the_same_rise_by_the_structures'_B3LYP-D4_kJ_per_mol": 122.1}, "rates": [{"celsius": 25, "barrier_by_ωB97M-V_kJ_per_mol": 121.2, "log10_of_the_rate_per_second_with_1_mol_per_L_of_etchant": {"ωB97M-V": -8.4, "PBE0-D3(BJ)": -8.3, "r²SCAN-D4": -7.9, "LC-ωPBE-D3(BJ)": -10.9, "ωB97M-V in C-PCM": -9.6}, "log10_of_the_dilute_rate_constant_from_the_separate_reactants_by_ωB97M-V_L_per_mol_s": -8.4}, {"celsius": 80, "barrier_by_ωB97M-V_kJ_per_mol": 133.4, "log10_of_the_rate_per_second_with_1_mol_per_L_of_etchant": {"ωB97M-V": -6.9, "PBE0-D3(BJ)": -6.8, "r²SCAN-D4": -6.4, "LC-ωPBE-D3(BJ)": -8.9, "ωB97M-V in C-PCM": -7.8}}, {"celsius": 160, "barrier_by_ωB97M-V_kJ_per_mol": 151.3, "log10_of_the_rate_per_second_with_1_mol_per_L_of_etchant": {"ωB97M-V": -5.3, "PBE0-D3(BJ)": -5.2, "r²SCAN-D4": -4.9, "LC-ωPBE-D3(BJ)": -7.0, "ωB97M-V in C-PCM": -6.1}}], "net_reaction": {"about": "That bond's reaction with the neutral reagent, between separate molecules in the continuum with no explicit water, each at 1 mol/L but for water, which is pure. Against eight measured equilibria, ωB97M-V's net reactions are 28 kJ/mol (109%) too favourable for the four in which HF replaces a borate's OH, and 6 (47%) off on average for the rest.", "smiles": "O=P(O)(O)O + O[Si]([SiH3])([SiH3])[SiH3] >> O=P(O)(O)O[Si](O)([SiH3])[SiH3] + [SiH4]", "free_energy_at_25_C_kJ_per_mol": {"ωB97M-V": -96.2, "PBE0-D3(BJ)": -74.3, "r²SCAN-D4": -85.7, "LC-ωPBE-D3(BJ)": -85.4, "CCSD(T)": -91.7, "ωB97M-V in C-PCM": -98.6}, "energy_without_thermal_terms_by_ωB97M-V_kJ_per_mol": -98.9}, "other_saddles_or_held_points": {"about": "These are the structures' own B3LYP-D4 energies, with no thermal terms, above the reactants' complex. None is on the paths above.", "list": [{"between": ["the reactants' complex", "an adduct"], "is_a_saddle": true, "energy_kJ_per_mol": 78.0, "changing_bonds_ang": ["O–H 1.18", "Si–O 1.94", "O–H 1.24", "O–H 1.03", "O–H 1.54"]}, {"between": ["the reactants' complex", "an adduct"], "is_a_saddle": false, "energy_kJ_per_mol": 83.6, "changing_bonds_ang": ["Si–O 1.78"]}, {"between": ["the products' complex", "an intermediate with the bond broken and a new group on the centre"], "is_a_saddle": true, "energy_kJ_per_mol": 98.5, "changing_bonds_ang": ["Si–H 1.89", "O–H 1.07", "O–H 1.42", "O–H 1.21"]}, {"between": ["the products' complex", "an adduct"], "is_a_saddle": true, "energy_kJ_per_mol": 112.1, "changing_bonds_ang": ["Si–Si 2.98", "Si–H 2.40", "O–H 1.39", "O–H 1.08"]}, {"between": ["an intermediate with the bond broken and a new group on the centre", "an adduct"], "is_a_saddle": false, "energy_kJ_per_mol": 120.2, "changing_bonds_ang": ["Si–Si 4.53"]}, {"between": ["the products' complex", "an adduct"], "is_a_saddle": true, "energy_kJ_per_mol": 137.0, "changing_bonds_ang": ["O–H 1.10", "Si–Si 3.43", "Si–H 2.32", "O–H 1.33"]}]}, "starts_in_the_search": 8592, "series": ["Si–SiH₃, with OH or SiH₃ on the centre, in which what changes is the number of SiH₃ groups on the centre", "Si(OH)–SiH₃, with SiH₃ or GeH₃ on the centre, in which what changes is the number of GeH₃ groups on the centre", "M(OH) with three M′H₃ groups, one of which leaves, in which what changes is the elements M and M′", "Si(SiH₃)(OH)R–SiH₃, in which what changes is the group R on the centre", "Si(SiH₃)₂(OH)–SiH₃ with each etchant"], "structures_ang": {"the separate cluster": ["O 1.769 0.957 -0.796", "Si 0.400 0.199 -0.180", "Si 0.738 -2.098 -0.523", "Si 0.139 0.630 2.121", "Si -1.545 0.896 -1.312", "H 1.812 1.925 -0.749", "H 1.955 -2.570 0.191", "H -0.440 -2.839 0.001", "H 0.890 -2.403 -1.970", "H 1.317 0.153 2.893", "H -0.026 2.088 2.373", "H -1.073 -0.075 2.619", "H -1.761 2.358 -1.143", "H -2.724 0.178 -0.758", "H -1.449 0.602 -2.767"], "the reactants' complex": ["O -0.724 0.939 -0.260", "Si 0.474 1.937 0.351", "Si 0.937 3.685 -1.157", "Si 2.488 0.796 0.786", "Si -0.354 2.807 2.369", "O 1.341 -2.501 -3.166", "P 0.382 -2.076 -1.981", "O 1.242 -2.280 -0.693", "O -0.070 -0.678 -2.219", "O -0.773 -3.129 -1.976", "O -2.101 -0.881 1.151", "O -2.958 -2.527 -0.819", "O 0.090 -2.410 1.579", "H -1.663 -0.115 0.695", "H 1.398 3.141 -2.463", "H -0.271 4.520 -1.402", "H 2.009 4.557 -0.606", "H 3.428 1.769 1.409", "H 2.294 -0.334 1.732", "H 3.115 0.279 -0.458", "H -1.617 3.563 2.148", "H 0.654 3.729 2.957", "H -0.626 1.716 3.343", "H 1.724 -3.394 -3.105", "H 0.756 -2.322 0.217", "H -2.670 -0.508 1.841", "H -0.480 0.343 -1.026", "H -1.660 -2.861 -1.516", "H -2.744 -1.895 -0.084", "H -3.555 -2.044 -1.412", "H 0.665 -1.972 2.226", "H -0.730 -1.854 1.539"], "saddle 1": ["O -0.830 0.178 0.484", "Si 0.693 0.768 0.115", "Si 0.695 2.011 -1.883", "Si 1.732 1.776 1.962", "Si -1.927 3.177 1.084", "O 0.600 -1.486 -2.337", "P 1.644 -1.817 -1.212", "O 3.045 -1.710 -1.915", "O 1.496 -3.156 -0.591", "O 1.566 -0.663 -0.159", "O -0.908 -3.532 0.336", "O -1.047 -1.909 2.261", "O -1.820 -1.690 -1.300", "H -1.382 1.009 0.714", "H 1.852 1.595 -2.722", "H 0.826 3.459 -1.585", "H -0.558 1.781 -2.647", "H 1.244 1.147 3.218", "H 1.431 3.228 1.990", "H 3.206 1.594 1.874", "H -1.262 4.374 0.421", "H -1.906 3.693 2.517", "H -3.371 3.530 0.751", "H -0.368 -1.601 -2.082", "H 3.272 -0.841 -2.294", "H -2.661 -1.585 -1.773", "H 0.056 -3.497 0.014", "H -0.939 -2.939 1.199", "H -0.280 -1.916 2.856", "H -0.965 -1.078 1.730", "H -1.407 -2.979 -0.342", "H -1.724 -0.923 -0.685"], "the products' complex": ["O -0.024 -2.423 1.217", "Si -0.780 -0.986 0.966", "Si -0.508 0.421 2.822", "Si -3.023 -1.317 0.319", "Si 3.351 -0.323 0.461", "O 0.980 1.047 -2.215", "P -0.098 -0.031 -1.848", "O 0.038 -0.199 -0.288", "O 0.103 -1.283 -2.612", "O -1.527 0.566 -2.094", "O -1.896 2.646 -0.609", "O 0.854 3.084 -0.548", "O 0.464 -3.599 -1.155", "H 0.170 -2.959 0.397", "H -1.118 -0.181 4.035", "H 0.930 0.693 3.077", "H -1.199 1.704 2.523", "H -3.738 -0.026 0.149", "H -3.102 -2.094 -0.946", "H -3.702 -2.092 1.393", "H 2.855 1.073 0.461", "H 4.820 -0.314 0.684", "H 3.064 -0.970 -0.840", "H 0.985 1.862 -1.622", "H 2.703 -1.083 1.555", "H 0.383 -2.816 -1.751", "H -1.738 1.394 -1.529", "H -2.222 2.379 0.265", "H -0.960 2.913 -0.466", "H 1.211 3.943 -0.828", "H 1.388 -3.881 -1.233", "H 1.337 2.854 0.264"]}, "run_times": ["search by a learned potential (OrbMol-v2) plus a model of solvation (32 atoms): 772 s on 32 vCPUs (AMD EPYC).", "convergence of saddles, with the descents to their ends, by B3LYP-D4 in C-PCM water, in PySCF, 8 runs (32 atoms): 756 to 2,330 s each on 16 vCPUs (AMD EPYC, Intel Xeon).", "relaxation of the lowest candidates by B3LYP-D4 in C-PCM water, in PySCF, 6 runs (32 atoms): 54 to 2,597 s each on 16 vCPUs (AMD EPYC, Intel Xeon).", "vibrations by B3LYP-D4 in C-PCM water, in PySCF, 4 runs (32 atoms): 902 to 1,028 s each on 32 vCPUs (AMD EPYC, Intel Xeon).", "def2-TZVPD single points in PySCF, in four functionals in SMD water, and in ωB97M-V also in C-PCM and a vacuum, 8 runs (32 atoms): 774 to 1,540 s each on 8 vCPUs (AMD EPYC, Intel Xeon).", "search by a learned potential (OrbMol-v2) plus a model of solvation, 7 runs (15 to 32 atoms): 21 to 1,034 s each on 16 vCPUs (AMD EPYC, Intel Xeon).", "relaxed scan of a bond by B3LYP-D4 in C-PCM water, in PySCF, 2 runs (32 atoms): 528 to 1,483 s each on 16 vCPUs (AMD EPYC, Intel Xeon).", "relaxation of the lowest candidates by B3LYP-D4 in C-PCM water, in PySCF, 5 runs (5 to 17 atoms): 15 to 276 s each on 4 vCPUs (AMD EPYC, Intel Xeon).", "vibrations by B3LYP-D4 in C-PCM water, in PySCF, 4 runs (15 to 18 atoms): 125 to 453 s each on 16 vCPUs (AMD EPYC).", "def2-TZVPD single points in PySCF, in four functionals in SMD water, and in ωB97M-V also in C-PCM and a vacuum, 6 runs (5 to 18 atoms): 30 to 406 s each on 4 vCPUs (AMD EPYC, Intel Xeon).", "search by a learned potential (OrbMol-v2) plus a model of solvation, 2 runs (5 to 8 atoms): 16 to 161 s each on 4 vCPUs (AMD EPYC).", "vibrations by B3LYP-D4 in C-PCM water, in PySCF, 2 runs (5 to 8 atoms): 13 to 79 s each on 4 vCPUs (AMD EPYC).", "relaxation of the lowest candidates by B3LYP-D4 in C-PCM water, in PySCF (18 atoms): 357 s on 8 vCPUs (AMD EPYC)."]}